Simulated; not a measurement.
{"formula": "Zn2In2Ga15", "space_group": "R-3m", "property": "electric field gradients and quadrupole couplings", "method": {"name": "r²SCAN", "program": "dft", "known_error": "In our tests on 74 crystals, 83 quadrupole couplings of various elements lay typically 10% from the measured ones, and within 25% four times in five, though small ones can be far off."}, "notes": ["The gradients are for atoms at rest. Vzz is the tensor's principal value of largest size. A coupling is the size of eQVzz/h, for the isotope's tabulated quadrupole moment Q (Stone, IAEA, INDC(NDS)-0833, 2021). A site's number counts its element's sites in the structure's order.", "Spin–orbit coupling is left out, which can move the gradients at and beside In. In our tests it moved some heavy elements' by next to nothing, and Bi's in Bi₂Se₃ by over half."], "caution": "Some of these results are doubtful; see the notes after them.", "values": {"sites": {"Zn": {"Vzz_1e21_V_per_m2": 4.36, "asymmetry": 0.0, "isotope": "67Zn", "quadrupole_coupling_size_MHz": 12.9, "highest_NQR_line_MHz": 3.86}, "In": {"Vzz_1e21_V_per_m2": -4.32, "asymmetry": 0.0, "isotope": "115In", "quadrupole_coupling_size_MHz": 80.6, "highest_NQR_line_MHz": 13.4}, "Ga1": {"Vzz_1e21_V_per_m2": -1.62, "asymmetry": 0.17, "Vzz_axis": "at 15° to its shortest bond (to Zn)", "isotope": "69Ga", "quadrupole_coupling_size_MHz": 6.7, "highest_NQR_line_MHz": 3.36}, "Ga2": {"Vzz_1e21_V_per_m2": 5.89, "asymmetry": 0.72, "Vzz_axis": "at 84° to its shortest bond (to Ga)", "isotope": "69Ga", "quadrupole_coupling_size_MHz": 24.4, "highest_NQR_line_MHz": 13.2}, "Ga3": {"Vzz_1e21_V_per_m2": 6.77, "asymmetry": 0.2, "Vzz_axis": "at 60° to its shortest bond (to Ga)", "isotope": "69Ga", "quadrupole_coupling_size_MHz": 28.0, "highest_NQR_line_MHz": 14.1}}}, "structure": {"cell": {"a": 9.409, "c": 14.599}, "sites": [["Zn", "6c", 0, 0, 0.1951], ["In", "6c", 0, 0, 0.3921], ["Ga", "9d", 0.5, 0, 0.5], ["Ga", "18f", 0.2674, 0, 0], ["Ga", "18h", 0.1713, 0.8287, 0.4394]], "relaxed_in": "r²SCAN", "starting_structure": "a calculated one from the Alexandria database"}, "ground_state": {"method": "r²SCAN", "program": "dft", "energy_above_hull_meV_per_atom": 139, "magnetic_order": "none"}, "notes_on_the_results": {"notes": ["At Ga1, a coarser mesh of k-points changes the gradient by 6%.", "By Löwdin's projections, Ga1's p orbital along the axis of Vzz holds 0.80 electrons, and the two across it 0.63 each on average; Ga2's p orbital along the axis of Vzz holds 0.59 electrons, and the two across it 0.69 each on average; Ga3's p orbital along the axis of Vzz holds 0.53 electrons, and the two across it 0.71 each on average. These counts move charge from anions to cations, so they compare only between sites with like neighbours, and to about 0.03 electron. In our tests an imbalance of under 0.2 electron followed the gradient poorly.", "At Zn and In, a coarser mesh of k-points may change the gradient by up to a quarter, or by 0.04 × 10²¹ V/m² where it is small.", "The remaining notes are on the crystal's structure and ground state.", "The crystal's relaxation moved far from the starting structure."]}, "run_times": {"this_property": ["r²SCAN single point with electric field gradients, 2 runs (19 atoms): 18 s (7×7×7 k-mesh) and 36 s (9×9×9 k-mesh) on 16 vCPUs (Intel Xeon).", "r²SCAN single point (19 atoms, 7×7×7 k-mesh): 23 s on 16 vCPUs (Intel Xeon).", "Together these used 21 vCPU-minutes."]}}